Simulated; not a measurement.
{"formula": "BN", "space_group": "P6_3/mmc", "property": "a dopant's or impurity's charge states, levels and formation energy", "of": {"defect": "Cu on B's site"}, "series": ["Guests on B's site in BN (P6_3/mmc)", "Cu on B's site in different crystals"], "results": {"r²SCAN+rVV10": {"method": {"name": "r²SCAN+rVV10 supercell at one k-point, searched from several starting structures in PBEsol, corrected for its size, and set against HSE06's band edges, with the energies of the states that are stable or nearly so from a larger supercell of 200 atoms", "program": "VASP 6.6.1 for the supercells and the alignment of the band edges, and our DFT code for the host's permittivities, gap in HSE06 and competing phases, with our own scripts for the search, the relaxations and the size correction", "known_error": "As it's run here, against 45 measured levels of 3d metals on a site (19 in Si or Ge), this method was 0.21 eV off on average, or 17% of the gap (101% at worst), and mostly too high, where guessing mid-gap is 24% off. Any that it didn't find in the gap (8) count as at its edge. That missed our pass mark, since it often mistook the change from one guest to another. As it's run here, 30 levels of 3d metals were 0.19 eV from measured ones on average, or 22% of their mean depth, and mostly too high. Any that it didn't find in the gap (1) count as at its edge. The tests of the method as it's run here weren't blind: the calculation, and our rules for which values count, were refined after results on those cases had been seen, though nothing was fitted to them. With earlier builds and no larger supercell, a blind test passed our mark on 28 levels of Ti to Cu, nearly all in tetrahedral semiconductors, whose depths were 0.18 eV from measured ones on average (21% of the mean depth), though both in gaps of over 3.5 eV were 0.8 eV too high. Formation energies were checked only for 8 interstitial 3d metals in Si, and were 0.43 eV (16%) from measured ones on average, and mostly too low.", "formation_energies": "They are VASP's, all lowered by 0.07 eV, which is our DFT code's difference from it on single points at a charge of 0, each with its own elements. That is because VASP's PAW files here are lighter."}, "values": {"host_band_gap_in_HSE06_eV": 5.51, "stable_charges": [1, 0, -1, -2], "transition_levels": [{"charges": "+1/0", "above_valence_band_eV": 0.55, "below_conduction_band_eV": 4.96}, {"charges": "0/-1", "above_valence_band_eV": 3.09, "below_conduction_band_eV": 2.42}, {"charges": "-1/-2", "above_valence_band_eV": 4.38, "below_conduction_band_eV": 1.13}], "formation_energy_with_fermi_level_at_valence_band_top_eV": {"+2": 5.99, "+1": 5.23, "0": 5.78, "-1": 8.87, "-2": 13.25}, "formation_energy_with_fermi_level_in_mid_gap_eV": 5.78, "growth_for_these_energies": {"favours_the_defect": "most", "chemical_potentials_from_elements_at_0_K_eV": {"Cu": 0.0, "B": -1.77}, "in_equilibrium_with": ["elemental Cu", "N₂ gas at 1000 K and 1 bar"]}, "unpaired_electrons": {"+1": 3, "0": 2, "-1": 1, "-2": 0}, "capture_of_a_carrier": {"charge_before": -1, "captures": "hole", "zero_phonon_line_eV": 3.09, "relaxation_energy_eV": 0.37, "mean_phonon_energy_meV": 130, "huang_rhys_factor": null, "classical_barrier_to_nonradiative_capture_eV": 4.94, "emission_peak_if_radiative_eV": 2.72, "emission_width_at_300_K_eV": 0.52}, "further_charges_may_be_stable": true}, "bader_charges": {"method": "Bader's partition of r²SCAN+rVV10's density in our DFT code, on VASP's structures and spins, in units of e. They are usually much smaller than formal charges.", "by_the_cell's_charge": {"+1": {"guest": 1.08, "atom_that_it_replaces": 2.31, "nearest_neighbours": [{"element": "N", "count": 4, "mean_charge": -1.9, "in_the_perfect_crystal": -2.31}]}, "0": {"guest": 1.05, "atom_that_it_replaces": 2.31, "nearest_neighbours": [{"element": "N", "count": 4, "mean_charge": -2.01, "in_the_perfect_crystal": -2.31}]}, "−1": {"guest": 0.92, "atom_that_it_replaces": 2.31, "nearest_neighbours": [{"element": "N", "count": 4, "mean_charge": -2.13, "in_the_perfect_crystal": -2.31}]}, "−2": {"guest": 0.71, "atom_that_it_replaces": 2.31, "nearest_neighbours": [{"element": "B", "count": 1, "mean_charge": 2.25, "in_the_perfect_crystal": 2.31}, {"element": "N", "count": 4, "mean_charge": -2.2, "in_the_perfect_crystal": -2.31}]}}}, "second_code": {"method": "Our DFT code repeated the stable states in r²SCAN+rVV10 as single points on VASP's structures and spins, with its own PAW files and its own energies of the elements. It then searched each for a lower electronic state, with the spin free and the atoms held. The structures, the band edges, any change in a larger supercell and any hydrogen-like estimate are taken from the first calculation, so those aren't checked.", "levels_above_valence_band": {"(+1/0)": {"VASP_eV": 0.55, "dft_eV": 0.56, "difference_as_percent_of_the_gap": 0.1}, "(0/−1)": {"VASP_eV": 3.09, "dft_eV": 3.08, "difference_as_percent_of_the_gap": -0.2}, "(−1/−2)": {"VASP_eV": 4.38, "dft_eV": 4.36, "difference_as_percent_of_the_gap": -0.4}}, "formation_energy_from_the_elements_in_mid_gap": {"VASP_eV": 7.63, "dft_eV": 7.56, "difference_as_percent": -1.0}, "search_by_charge": {"+1": "It found no state more than 0.05 eV lower.", "0": "It found no state more than 0.05 eV lower.", "−1": "It found no state more than 0.05 eV lower.", "−2": "It found no state more than 0.05 eV lower."}}, "g0w0": {"method": "Our DFT code ran G₀W₀ from r²SCAN, without spin–orbit coupling, on the host's own cell, with a k-mesh of 6×6×2, and on the defect's closed shells, with the supercell's 96 sites and one k-point. A closed shell's quasiparticle gives the level with the atoms held, and our own code corrects that for the cell's size, taking its charge as a point. VASP's energy of the relaxation that follows is added where an electron leaves, and subtracted where one arrives. A level that takes several electrons at once is the mean of its steps. These levels weren't converged in the cell's size or checked against measurements, and a d or f level can depend strongly on the functional from which G₀W₀ starts.", "host's_gap_eV": 6.34, "levels": {"(−1/−2)": {"r²SCAN+rVV10's_level_as_percent_of_HSE06's_gap": 79, "G₀W₀'s_level_above_its_valence_band_eV": 4.82, "as_percent_of_its_gap": 76, "steps": [{"from_charge": -2, "to_charge": -1, "G₀W₀'s_level_with_the_atoms_held_eV": 4.25, "r²SCAN+rVV10's_relaxation_energy_eV": 0.56, "change_in_a_larger_supercell_eV": 0.01}]}}}}, "HSE06": {"method": {"name": "HSE06 supercell at one k-point, with the atoms relaxed from where r²SCAN+rVV10 left them after a search in PBEsol, and also from where the other hybrid did, and corrected for its size, with r²SCAN+rVV10's changes of energy in a larger supercell of 200 atoms", "program": "Our DFT code, after the semilocal runs in VASP 6.6.1, with our own scripts for the search, the relaxations and the size correction", "known_error": "As it's run here, against 45 measured levels of 3d metals on a site (19 in Si or Ge), this method was 0.18 eV off on average, or 16% of the gap (101% at worst), where guessing mid-gap is 24% off. Any that it didn't find in the gap (7) count as at its edge. That missed our pass mark, since it often mistook the change from one guest to another. As it's run here, 30 levels of 3d metals were 0.18 eV from measured ones on average, or 21% of their mean depth. Any that it didn't find in the gap (5) count as at its edge. The tests of the method as it's run here weren't blind: the calculation, and our rules for which values count, were refined after results on those cases had been seen, though nothing was fitted to them."}, "values": {"host_band_gap_eV": 5.51, "stable_charges": [1, 0, -1, -2], "transition_levels": [{"charges": "+1/0", "above_valence_band_eV": 0.14, "below_conduction_band_eV": 5.37}, {"charges": "0/-1", "above_valence_band_eV": 2.81, "below_conduction_band_eV": 2.71}, {"charges": "-1/-2", "above_valence_band_eV": 4.49, "below_conduction_band_eV": 1.02}], "capture_of_a_carrier": {"charge_before": -1, "captures": "hole", "zero_phonon_line_eV": 2.81, "relaxation_energy_eV": 0.4, "mean_phonon_energy_meV": 131, "huang_rhys_factor": null, "classical_barrier_to_nonradiative_capture_eV": 3.62, "emission_peak_if_radiative_eV": 2.41, "emission_width_at_300_K_eV": 0.54}}}, "DD-RSH-CAM": {"method": {"name": "DD-RSH-CAM supercell at one k-point, with the atoms relaxed from where r²SCAN+rVV10 left them after a search in PBEsol, and also from where the other hybrid did, and corrected for its size, with r²SCAN+rVV10's changes of energy in a larger supercell of 200 atoms", "program": "Our DFT code, after the semilocal runs in VASP 6.6.1, with our own scripts for the search, the relaxations and the size correction", "known_error": "As it's run here, against 42 measured levels of 3d metals on a site (19 in Si or Ge), this method was 0.23 eV off on average, or 19% of the gap (89% at worst), where guessing mid-gap is 24% off. Any that it didn't find in the gap (7) count as at its edge. That missed our pass mark, since it often mistook the change from one guest to another. It gave no value for 3 more. As it's run here, 27 levels of 3d metals were 0.44 eV from measured ones on average, or 51% of their mean depth. We count that as a miss. Any that it didn't find in the gap (7) count as at its edge. It gave no value for 3 more, which may be the harder ones. The tests of the method as it's run here weren't blind: the calculation, and our rules for which values count, were refined after results on those cases had been seen, though nothing was fitted to them."}, "values": {"host_band_gap_eV": 6.73, "stable_charges": [1, 0, -1, -2], "transition_levels": [{"charges": "+1/0", "above_valence_band_eV": 1.16, "below_conduction_band_eV": 5.57}, {"charges": "0/-1", "above_valence_band_eV": 2.94, "below_conduction_band_eV": 3.79}, {"charges": "-1/-2", "above_valence_band_eV": 6.15, "below_conduction_band_eV": 0.58}], "capture_of_a_carrier": {"charge_before": 0, "captures": "electron", "zero_phonon_line_eV": 3.79, "relaxation_energy_eV": 0.45, "mean_phonon_energy_meV": 146, "huang_rhys_factor": null, "classical_barrier_to_nonradiative_capture_eV": 6.21, "emission_peak_if_radiative_eV": 3.34, "emission_width_at_300_K_eV": 0.61}}}}, "agreement": "The functionals r²SCAN+rVV10, HSE06 and DD-RSH-CAM agree that this defect can turn positive (a donor level) or negative (an acceptor level), and that it is stable at a charge of +1, 0, −1 and −2. A level counts here however deep it is, and needn't dope the crystal. Further charges may be stable in r²SCAN+rVV10. Of the levels that can be compared, (+1/0) differs most: r²SCAN+rVV10, HSE06 and DD-RSH-CAM put it 10%, 3% and 17% of the way up their gaps, and differ by 14% of the gap. These results aren't independent: the hybrids start from r²SCAN+rVV10's structures and spins, or from each other's, and try no other charge, and r²SCAN+rVV10 takes HSE06's band edges. At a charge of +1 their spins differ, with a net moment of 3 μB in r²SCAN+rVV10, 3 μB in HSE06 and 1 μB in DD-RSH-CAM.", "formation_energy_from_the_elements_in_mid_gap": {"about": "The guest comes from its element at 0 K, and any atom that it replaces returns to its own, so no compound limits their chemical potentials. The Fermi level is in the middle of HSE06's gap, and each method has its own lowest charge there. The elements have r²SCAN's structures and magnetic orders in each method, but for weak moments and moves worth under 0.05 eV, and any change that r²SCAN found in a larger supercell is added in each. Unless it's noted otherwise, the r²SCAN and rev-vdW-DF2 values are VASP's, shifted by our DFT code's difference from it on single points in r²SCAN. The HSE06 value comes from the same code and supercells as its levels, with no dispersion forces. The rev-vdW-DF2 value comes from single points in VASP on r²SCAN's structures and spins, at each charge within 0.5 eV of the lowest in r²SCAN. HSE06's and rev-vdW-DF2's formation energies haven't been checked against measurements.", "r²SCAN+rVV10": {"program": "VASP, shifted towards our DFT code", "charge": 0, "energy_eV": 7.56}, "HSE06": {"program": "our DFT code", "charge": 0, "energy_eV": 7.88, "by_charge_with_fermi_level_at_valence_band_top_eV": {"+1": 7.73, "0": 7.88, "−1": 10.68, "−2": 15.17}}, "rev-vdW-DF2": {"program": "VASP, shifted towards our DFT code", "charge": 0, "energy_eV": 7.61}, "agreement": {"on_the_sign": "they agree", "spread_eV": 0.32, "spread_as_percent_of_the_mean_size": 4}}, "explaining_quantities": {"about": "These are for the first supercell, and the charges that came out stable, except those whose energy is only an estimate. Each functional relaxes from the last one's structure, and stops once it's predicted to gain under 8 meV more (16 in r²SCAN, after its first step), so distances may be a few hundredths of an Å off its own minimum, or still the last one's. One k-point can split bonds that should be equal, by as much as 6% for a soft centre in a narrow gap, and so a splitting of that size doesn't show a real distortion. A guest's move off its site may be false too. Orbitals are Kohn–Sham ones at the supercell's one k-point, which misses the band edges, and count from that functional's own valence-band top with no correction for the cell's charge, so they aren't transition levels. The nearest atoms needn't all be bonded.", "host_band_edges_on_r²SCAN+rVV10's_structure_with_the_mean_potentials_aligned": {"r²SCAN+rVV10": {"valence_band_top_eV": 0.0, "conduction_band_bottom_eV": 4.76}, "HSE06": {"valence_band_top_eV": -0.55, "conduction_band_bottom_eV": 4.96}}, "host_static_permittivity_in_r²SCAN_principal_values": [3.2, 6.3, 6.3], "r²SCAN+rVV10": {"moments_and_shares": "within VASP's atomic spheres", "nearest_atoms_of_the_replaced_atom_Å": {"N": [1.44, 1.44, 1.44]}, "by_charge": {"+1": {"nearest_atoms_Å": {"N": [1.85, 1.85, 1.85, 2.06]}, "guest_off_its_site_Å": 1.13, "largest_move_of_a_host_atom_Å": 0.24, "the_cell's_moment_μB": 3, "moment_on_the_guest_μB": 0.74, "highest_filled_orbital": {"eV": 0.0, "percent_on_the_guest": 11}, "lowest_empty_orbital": {"eV": 0.27, "percent_on_the_guest": 27}}, "0": {"no_atom_moved_in_this_functional": true, "nearest_atoms_Å": {"N": [1.84, 1.85, 1.85, 2.14]}, "guest_off_its_site_Å": 1.13, "largest_move_of_a_host_atom_Å": 0.25, "the_cell's_moment_μB": 2, "moment_on_the_guest_μB": 0.69, "highest_filled_orbital": {"eV": 0.43, "percent_on_the_guest": 30}, "lowest_empty_orbital": {"eV": 1.84, "percent_on_the_guest": 44}}, "-1": {"nearest_atoms_Å": {"N": [1.84, 1.85, 1.88, 2.15]}, "guest_off_its_site_Å": 1.21, "largest_move_of_a_host_atom_Å": 0.4, "the_cell's_moment_μB": 1, "moment_on_the_guest_μB": 0.47, "highest_filled_orbital": {"eV": 2.38, "percent_on_the_guest": 52}, "lowest_empty_orbital": {"eV": 2.7, "percent_on_the_guest": 55}}, "-2": {"nearest_atoms_Å": {"N": [1.92, 1.92, 1.92, 2.02], "B": [2.32, 2.37, 2.37]}, "guest_off_its_site_Å": 1.44, "largest_move_of_a_host_atom_Å": 0.48, "the_cell's_moment_μB": 0, "highest_filled_orbital": {"eV": 2.78, "percent_on_the_guest": 54}, "lowest_empty_orbital": {"eV": 5.16, "percent_on_the_guest": 1}}}}, "HSE06": {"moments_and_shares": "Hirshfeld's and Voronoi's, in our DFT code", "nearest_atoms_of_the_replaced_atom_Å": {"N": [1.44, 1.44, 1.44]}, "by_charge": {"+1": {"nearest_atoms_Å": {"N": [1.84, 1.84, 1.85, 2.07]}, "guest_off_its_site_Å": 1.12, "largest_move_of_a_host_atom_Å": 0.24, "the_cell's_moment_μB": 3, "moment_on_the_guest_μB": 0.8, "highest_filled_orbital": {"eV": 0.0, "percent_on_the_guest": 6}, "lowest_empty_orbital": {"eV": 0.82, "percent_on_the_guest": 19}}, "0": {"nearest_atoms_Å": {"N": [1.82, 1.82, 1.82, 2.22]}, "guest_off_its_site_Å": 1.03, "largest_move_of_a_host_atom_Å": 0.23, "the_cell's_moment_μB": 2, "moment_on_the_guest_μB": 0.81, "highest_filled_orbital": {"eV": 0.24, "percent_on_the_guest": 9}, "lowest_empty_orbital": {"eV": 2.85, "percent_on_the_guest": 39}}, "-1": {"nearest_atoms_Å": {"N": [1.82, 1.83, 1.85, 2.23]}, "guest_off_its_site_Å": 1.09, "largest_move_of_a_host_atom_Å": 0.42, "the_cell's_moment_μB": 1, "moment_on_the_guest_μB": 0.61, "highest_filled_orbital": {"eV": 1.92, "percent_on_the_guest": 33}, "lowest_empty_orbital": {"eV": 4.12, "percent_on_the_guest": 53}}, "-2": {"nearest_atoms_Å": {"N": [1.91, 1.92, 1.92, 2.04], "B": [2.38]}, "guest_off_its_site_Å": 1.37, "largest_move_of_a_host_atom_Å": 0.43, "the_cell's_moment_μB": 0, "highest_filled_orbital": {"eV": 2.67, "percent_on_the_guest": 40}, "lowest_empty_orbital": {"eV": 5.9, "percent_on_the_guest": 0}}}}, "DD-RSH-CAM": {"moments_and_shares": "Hirshfeld's and Voronoi's, in our DFT code", "nearest_atoms_of_the_replaced_atom_Å": {"N": [1.44, 1.44, 1.44]}, "by_charge": {"+1": {"nearest_atoms_Å": {"N": [1.83, 1.96, 1.97, 2.08]}, "guest_off_its_site_Å": 1.2, "largest_move_of_a_host_atom_Å": 0.3, "the_cell's_moment_μB": 1, "moment_on_the_guest_μB": -0.76, "highest_filled_orbital": {"eV": -0.05, "percent_on_the_guest": 1}, "lowest_empty_orbital": {"eV": 2.95, "percent_on_the_guest": 5}}, "0": {"nearest_atoms_Å": {"N": [1.8, 1.81, 1.86, 2.23]}, "guest_off_its_site_Å": 1.0, "largest_move_of_a_host_atom_Å": 0.21, "the_cell's_moment_μB": 2, "moment_on_the_guest_μB": 0.97, "highest_filled_orbital": {"eV": 0.23, "percent_on_the_guest": 4}, "lowest_empty_orbital": {"eV": 3.76, "percent_on_the_guest": 24}}, "-1": {"nearest_atoms_Å": {"N": [1.81, 1.83, 1.86]}, "guest_off_its_site_Å": 1.02, "largest_move_of_a_host_atom_Å": 0.41, "the_cell's_moment_μB": 1, "moment_on_the_guest_μB": 0.84, "highest_filled_orbital": {"eV": 1.34, "percent_on_the_guest": 18}, "lowest_empty_orbital": {"eV": 6.72, "percent_on_the_guest": 28}}, "-2": {"nearest_atoms_Å": {"N": [1.93, 1.94, 1.94, 2.08]}, "guest_off_its_site_Å": 1.28, "largest_move_of_a_host_atom_Å": 0.3, "the_cell's_moment_μB": 0, "highest_filled_orbital": {"eV": 2.66, "percent_on_the_guest": 33}, "lowest_empty_orbital": {"eV": 7.13, "percent_on_the_guest": 1}}}}}, "structure": {"host": {"relaxed_in": "r²SCAN+rVV10", "relaxed_by": "our DFT code", "cell": {"a": 2.501, "c": 6.529}, "sites": [["B", "2c", "1/3", "2/3", 0.25], ["N", "2d", "1/3", "2/3", 0.75]], "starting_structure": "a measured one from the Crystallography Open Database"}, "defect_in_r²SCAN+rVV10": {"supercell_vectors_Å": [[3.751, -6.497, 6.529], [-7.502, 0.0, 6.529], [-5.001, -8.662, 0.0]], "the_16_nearest_atoms_from_the_guest_by_charge_Å": {"+1": [["N", -1.36, -0.78, -0.97], ["N", 1.39, -0.79, -0.94], ["N", 0.01, 1.59, -0.95], ["N", 0.01, 0.0, 2.06], ["B", -1.26, -0.73, 2.18], ["B", 0.01, 1.48, 2.18], ["B", 1.29, -0.73, 2.18], ["B", -2.53, 0.01, -1.13], ["B", -1.25, -2.19, -1.15], ["B", -1.26, 2.2, -1.12], ["B", 1.28, -2.2, -1.12], ["B", 1.28, 2.2, -1.13], ["B", 2.55, 0.01, -1.11], ["N", -2.5, 1.45, -1.13], ["N", 0.01, -2.89, -1.15], ["N", 2.52, 1.45, -1.14]], "0": [["N", -1.34, -0.76, -1.02], ["N", 1.39, -0.77, -0.93], ["N", 0.02, 1.6, -0.92], ["N", 0.03, 0.02, 2.14], ["B", -1.24, -0.71, 2.19], ["B", 1.3, -0.71, 2.19], ["B", 0.03, 1.49, 2.19], ["B", -1.23, -2.16, -1.15], ["B", -2.5, 0.03, -1.13], ["B", 1.29, -2.17, -1.11], ["B", -1.24, 2.21, -1.09], ["B", 1.28, 2.2, -1.09], ["B", 2.55, 0.02, -1.08], ["N", 0.03, -2.88, -1.15], ["N", -2.49, 1.47, -1.12], ["N", 2.53, 1.47, -1.09]], "-1": [["N", 1.35, -0.78, -0.98], ["N", -1.37, -0.78, -0.96], ["N", -0.01, 1.67, -0.86], ["N", -0.01, 0.03, 2.15], ["B", 1.26, -0.7, 2.14], ["B", -1.27, -0.7, 2.15], ["B", -0.01, 1.49, 2.13], ["B", 2.49, 0.02, -1.13], ["B", -2.51, 0.02, -1.13], ["B", 1.26, -2.16, -1.15], ["B", -1.28, -2.15, -1.18], ["B", 1.22, 2.24, -1.13], ["B", -1.24, 2.25, -1.1], ["N", 2.48, 1.48, -1.14], ["N", -0.01, -2.88, -1.18], ["N", -2.5, 1.49, -1.11]], "-2": [["N", 0.02, 1.64, -1.0], ["N", -1.37, -0.79, -1.09], ["N", 1.42, -0.8, -1.03], ["N", 0.03, 0.02, 2.02], ["B", -1.22, -0.71, 1.84], ["B", 1.28, -0.71, 1.86], ["B", 0.02, 1.46, 1.87], ["B", -2.49, -0.01, -1.32], ["B", -1.26, -2.14, -1.35], ["B", -1.21, 2.21, -1.29], ["B", 1.31, -2.15, -1.3], ["B", 2.53, -0.02, -1.28], ["B", 1.25, 2.2, -1.3], ["N", -1.22, -2.16, 1.88], ["N", -2.49, 0.02, 1.89], ["N", 1.28, -2.16, 1.89]]}}}, "notes": {"on all the methods": ["Charges from +2 to −4 were calculated, in a supercell of 96 atoms whose images lie 9.9 Å apart. There, at one mean-value k-point, away from Γ, VASP relaxed 49 defect structures with PBEsol, and then, with r²SCAN+rVV10, the best at each charge that the defect held. A relaxation stops, often at its first step in the second functional, once it is predicted to gain under 4 meV more in the first or 8 meV in the second (16 after its first step), and that gain is counted. One that runs out of steps may have up to 50 meV left. The size correction (after Kumagai and Oba) uses a static permittivity of 3.2 to 6.3 by axis. Of the structures in PBEsol, 24 began from random distortions, at charges of +1, 0, −1 and −2. Where PBEsol left other forms near the best there, the lowest few were relaxed in r²SCAN+rVV10 too. Last, two in PBEsol began from the best structure of a nearby charge. That stage found no clearly lower state that is counted.", "Only the nearest neighbours are listed, so longer bonds may be left out.", "Every value leaves out spin–orbit coupling, which in r²SCAN+rVV10 hardly changes the host's gap.", "The host was relaxed with its symmetry kept. On a coarser k-mesh that both codes took, VASP's gap with the supercell's PAW files differs from our DFT code's in HSE06 by −0.008 eV (−0.1%), and in DD-RSH-CAM by −0.008 eV (−0.1%).", "DD-RSH-CAM's share of exact exchange comes from the electronic permittivity in r²SCAN, and wasn't made self-consistent. Fitted to the screening in the random-phase approximation on r²SCAN's bands, its inverse range is 1.42 Å⁻¹.", "The search can still miss a lower structure. In 91 settled defects of a random sample, twelve further random starting structures at each charge that they held lowered the least energy at some Fermi level by over 0.1 eV in 11, in r²SCAN's first supercell. The median of those falls was 0.4 eV (17% of the gap), and the largest 1.9 eV. Counting unstable charges too, 27 of 424 states fell by over 0.1 eV. This record's values include no such further random structures.", "To scale any error here, 0.1 eV is 1.8% of this crystal's gap in HSE06. The tests and other runs of ours that the methods' notes cite mostly used earlier builds of the programs."], "on r²SCAN+rVV10": ["At a charge of +2, HSE06's search found another spin lower, by up to 0.69 eV. That may not have been run or counted in r²SCAN, so its energy there may be too high, and a level wrong or missing.", "Aligned by the mean electrostatic potential, HSE06's valence-band top lies 0.55 eV below r²SCAN+rVV10's, and its conduction-band bottom 0.21 eV above r²SCAN+rVV10's, whose gap is 4.76 eV with the supercell's settings. Unless it is said below, a deep level stays put while those edges move, so its depth changes by that edge's shift.", "With r²SCAN+rVV10, VASP also relaxed the states that are stable or nearly so in a larger supercell, of 200 atoms whose images lie 12.5 Å apart, and corrected them likewise. That changed their energies by 0.00 eV at +1, −0.02 eV at 0, +0.05 eV at −1 and +0.06 eV at −2. The results include those changes, while the structures and the relaxation that follows a capture are the first cell's. Any other charge takes the change of the nearest one that was repeated. Counting from the valence-band top, the first cell alone gave (+1/0) at 0.57 eV; (0/−1) at 3.03 eV; (−1/−2) at 4.37 eV.", "At a charge of −2, it has 4 N at 1.92 to 2.02 Å and 1 B at 2.32 Å, where B had 3 N at 1.44 Å, and lies 1.4 Å off the site. At a charge of −1, with one unpaired electron and 51% of the atoms' spin on one Cu, it has 4 N at 1.84 to 2.15 Å, where B had 3 N at 1.44 Å, and lies 1.2 Å off the site. At a charge of 0, with two unpaired electrons and 88% of the atoms' spin on one Cu and three N, it has 4 N at 1.84 to 2.14 Å, where B had 3 N at 1.44 Å, and lies 1.1 Å off the site. At a charge of +1, with three unpaired electrons and 74% of the atoms' spin on one Cu and three N, it has 4 N at 1.85 to 2.06 Å, where B had 3 N at 1.44 Å, and lies 1.1 Å off the site.", "At a charge of −1 the defect can capture a hole from the valence-band top, which frees 3.09 eV. The atoms then move, by 1.5 amu^½ Å in mass-weighted distance, and give 0.37 eV to phonons, so the emission peaks at 2.72 eV. Of that relaxation, 0.13 eV is the correction for the cell's size, mostly for the ions' polarisation beyond it. The motion and its forces are only those within the cell. By the forces that set off that motion, the phonons' mean energy is 130 meV. That makes the band 0.52 eV wide at half its height in the cold, and 0.52 eV at 300 K. The two states' parabolas cross 4.9 eV up, which is the classical barrier to capture without light. Any error in HSE06's gap passes into these energies. Stiff modes rule the phonons' mean energy, and far softer ones the atoms' motion, so that Huang–Rhys factor can't be trusted. This isn't the light of a transition within Cu's own d or f shells, which wasn't calculated. In our tests of an earlier version of this method in GaN, emission peaks were 0.15 to 0.9 eV too low, or 4 to 26% of its gap.", "Each layer's mean position in its plane was held, since in a supercell one defect can make whole layers slide, as it couldn't in a large crystal. Where Cu has a partly filled d or f shell, its levels are less sure, since r²SCAN misplaces such a shell.", "N₂ is taken as no richer than at 1000 K and 1 bar, and all else is at 0 K.", "The supercell's shape and volume were held, and the strain around this Cu reaches its images, so the formation energies may be too high or too low.", "HSE06 often makes so wide a gap too narrow, by a few tenths of an eV or, in the widest, by over 2 eV, so levels may lie further from one edge or both than is given, and one just inside the true gap may be missed. The edges' error also passes into the formation energies of charged states, and of those with a shallow or localised carrier.", "The chemical potentials rest on energies at 0 K in r²SCAN+rVV10, by our DFT code, of the elements, the host and any competing phases, each relaxed within its symmetry and searched for lower magnetic states in small cells. Those phases were picked from lists of known and predicted crystals by earlier calculations and learned potentials' estimates, so one may have been missed. Unmeasured cells that seem to be only the host with a little of the guest weren't counted."], "on HSE06": ["Our DFT code then relaxed the perfect cell and eight of the defect's structures in HSE06, on the same lattice but without dispersion forces. The perfect cell's atoms hardly moved. The valence-band top is the perfect cell's highest level, moved by HSE06's step from its k-point to the true top, and the gap of 5.5 eV is HSE06's by our DFT code.", "At each structure's end our DFT code searched for a lower electronic state, with the net spin free. The atoms were held in that search, so it can miss a state that is lower only once they have moved. At a charge of +2 the state that counts is that search's, with four unpaired electrons, and lies 0.69 eV below the state with no net spin from which the search began, which is part of its gain on relaxing.", "At a charge of +2 the defect was also relaxed from the structure and spin that it has in DD-RSH-CAM, which gave no clearly lower state that it holds tightly. At a charge of +1 the defect was also relaxed from the structure and spin that it has in DD-RSH-CAM, which gave no clearly lower state that it holds tightly. At a charge of −2 the defect was also relaxed from the structure and spin that it has in DD-RSH-CAM, which gave no clearly lower state that it holds tightly.", "With r²SCAN+rVV10, VASP also relaxed the states that are stable or nearly so in a larger supercell, of 200 atoms whose images lie 12.5 Å apart, and corrected them likewise. That changed their energies by 0.00 eV at +1, −0.02 eV at 0, +0.05 eV at −1 and +0.06 eV at −2. HSE06 wasn't run in that cell, and its energies at those charges are given the same changes. Any other charge takes the change of the nearest one that was repeated.", "As the Fermi level rises through the gap, the defect's charge goes from +1 to 0, then −1, then −2. (+1/0) lies 0.14 eV above the valence-band top and 5.37 eV below the conduction-band bottom. (0/−1) lies 2.81 eV above the valence-band top and 2.71 eV below the conduction-band bottom. (−1/−2) lies 4.49 eV above the valence-band top and 1.02 eV below the conduction-band bottom.", "Counting from the valence-band top, the study from r²SCAN+rVV10's energies, in the same gap, has (+1/0) at 0.55 eV; (0/−1) at 3.09 eV; (−1/−2) at 4.38 eV.", "At a charge of −2, it has 4 N at 1.91 to 2.04 Å, where B had 3 N at 1.44 Å, and lies 1.4 Å off the site. At a charge of −1, with one unpaired electron and 61% of the atoms' spin on one Cu, it has 3 N at 1.82 to 1.85 Å, where B had 3 N at 1.44 Å, and lies 1.1 Å off the site. At a charge of 0, with two unpaired electrons and 41% of the atoms' spin on one Cu, it has 4 N at 1.82 to 2.22 Å, where B had 3 N at 1.44 Å, and lies 1.0 Å off the site. At a charge of +1, with three unpaired electrons and 76% of the atoms' spin on one Cu and three N, it has 4 N at 1.84 to 2.07 Å, where B had 3 N at 1.44 Å, and lies 1.1 Å off the site.", "The defect's own relaxation in HSE06 gained 0.72 eV at +2, 0.01 eV at +1, 0.03 eV at 0, 0.05 eV at −1 and 0.04 eV at −2.", "At a charge of −1 the defect can capture a hole from the valence-band top, which frees 2.81 eV. The atoms then move, by 1.4 amu^½ Å in mass-weighted distance, and give 0.40 eV to phonons, so the emission peaks at 2.41 eV. Of that relaxation, 0.13 eV is the correction for the cell's size, mostly for the ions' polarisation beyond it. The motion and its forces are only those within the cell. By the forces that set off that motion, the phonons' mean energy is 131 meV. That makes the band 0.54 eV wide at half its height in the cold, and 0.54 eV at 300 K. The two states' parabolas cross 3.6 eV up, which is the classical barrier to capture without light. Any error in HSE06's gap passes into these energies. Stiff modes rule the phonons' mean energy, and far softer ones the atoms' motion, so that Huang–Rhys factor can't be trusted. This isn't the light of a transition within Cu's own d or f shells, which wasn't calculated. This hybrid's light, as it's calculated here, wasn't checked against measurement.", "Each layer's mean position in its plane was held, since in a supercell one defect can make whole layers slide, as it couldn't in a large crystal. Where Cu has a partly filled d or f shell, its levels are less sure, since its starting structures and spins come from semilocal functionals, and a hybrid too can misplace such a shell.", "HSE06 often makes so wide a gap too narrow, by a few tenths of an eV or, in the widest, by over 2 eV, so levels may lie further from one edge or both than is given, and one just inside the true gap may be missed.", "The search can miss holes that are trapped on separate anions, and the hybrid was given a further start for them only where its notes say so, on one choice of atoms. So a state with several holes may lie lower than any here, by some tenths of an eV or more, which would move or add levels on the valence band's side."], "on DD-RSH-CAM": ["Our DFT code then relaxed the perfect cell and eight of the defect's structures in DD-RSH-CAM, on the same lattice but without dispersion forces. The perfect cell's atoms hardly moved. The valence-band top is the perfect cell's highest level, moved by DD-RSH-CAM's step from its k-point to the true top, and the gap of 6.7 eV is DD-RSH-CAM's by our DFT code. DD-RSH-CAM's share of exact exchange falls from 100% at short range to 26% at long range, which is the inverse of the crystal's electronic permittivity, and is half way between at 0.3 Å.", "At each structure's end our DFT code searched for a lower electronic state, with the net spin free. The atoms were held in that search, so it can miss a state that is lower only once they have moved. At a charge of +2 the state that counts is that search's, with opposed moments and no net spin, and lies 2.42 eV below the state with no net spin from which the search began, which is part of its gain on relaxing. At a charge of +1 the state that counts is that search's, with one unpaired electron, and lies 0.05 eV below the state with three unpaired electrons from which the search began, which is part of its gain on relaxing.", "At a charge of +1 the defect was also relaxed from the structure and spin that it has in HSE06, which gave no clearly lower state that it holds tightly. At a charge of −2 the defect was also relaxed from the structure and spin that it has in HSE06, which gave no clearly lower state that it holds tightly.", "With r²SCAN+rVV10, VASP also relaxed the states that are stable or nearly so in a larger supercell, of 200 atoms whose images lie 12.5 Å apart, and corrected them likewise. That changed their energies by 0.00 eV at +1, −0.02 eV at 0, +0.05 eV at −1 and +0.06 eV at −2. DD-RSH-CAM wasn't run in that cell, and its energies at those charges are given the same changes. Any other charge takes the change of the nearest one that was repeated.", "As the Fermi level rises through the gap, the defect's charge goes from +1 to 0, then −1, then −2. (+1/0) lies 1.16 eV above the valence-band top and 5.57 eV below the conduction-band bottom. (0/−1) lies 2.94 eV above the valence-band top and 3.79 eV below the conduction-band bottom. (−1/−2) lies 6.15 eV above the valence-band top and 0.58 eV below the conduction-band bottom.", "Counting from the valence-band top, the study from r²SCAN+rVV10's energies, in HSE06's gap of 5.5 eV, has (+1/0) at 0.55 eV; (0/−1) at 3.09 eV; (−1/−2) at 4.38 eV. That puts (+1/0) 4.96 eV, (0/−1) 2.42 eV and (−1/−2) 1.13 eV below HSE06's conduction-band bottom.", "At a charge of −2, it has 4 N at 1.93 to 2.08 Å, where B had 3 N at 1.44 Å, and lies 1.3 Å off the site. At a charge of −1, with one unpaired electron and 84% of the atoms' spin on one Cu, it has 3 N at 1.81 to 1.86 Å, where B had 3 N at 1.44 Å, and lies 1.0 Å off the site. At a charge of 0, with two unpaired electrons and 71% of the atoms' spin on one Cu and one N, it has 3 N at 1.80 to 1.86 Å, where B had 3 N at 1.44 Å, and lies 1.0 Å off the site. At a charge of +1, with one unpaired electron and 79% of the atoms' spin on one Cu and two N, it has 4 N at 1.83 to 2.08 Å, where B had 3 N at 1.44 Å, and lies 1.2 Å off the site.", "The defect's own relaxation in DD-RSH-CAM gained 2.51 eV at +2, 0.32 eV at +1, 0.15 eV at 0, 0.18 eV at −1 and 0.16 eV at −2.", "At a charge of 0 the defect can capture an electron from the conduction-band bottom, which frees 3.79 eV. The atoms then move, by 1.3 amu^½ Å in mass-weighted distance, and give 0.45 eV to phonons, so the emission peaks at 3.34 eV. Of that relaxation, 0.14 eV is the correction for the cell's size, mostly for the ions' polarisation beyond it. The motion and its forces are only those within the cell. By the forces that set off that motion, the phonons' mean energy is 146 meV. That makes the band 0.60 eV wide at half its height in the cold, and 0.61 eV at 300 K. The two states' parabolas cross 6.2 eV up, which is the classical barrier to capture without light. Any error in DD-RSH-CAM's gap passes into these energies. Stiff modes rule the phonons' mean energy, and far softer ones the atoms' motion, so that Huang–Rhys factor can't be trusted. This isn't the light of a transition within Cu's own d or f shells, which wasn't calculated. This hybrid's light, as it's calculated here, wasn't checked against measurement.", "Each layer's mean position in its plane was held, since in a supercell one defect can make whole layers slide, as it couldn't in a large crystal. Where Cu has a partly filled d or f shell, its levels are less sure, since its starting structures and spins come from semilocal functionals, and a hybrid too can misplace such a shell.", "The search can miss holes that are trapped on separate anions, and the hybrid was given a further start for them only where its notes say so, on one choice of atoms. So a state with several holes may lie lower than any here, by some tenths of an eV or more, which would move or add levels on the valence band's side."]}, "run_times": ["HSE06 single point, with a search for lower states, in our DFT code (96 atoms): 127 s on 8 vCPUs (AMD EPYC).", "HSE06 relaxation, with a search for lower states, in our DFT code (96 atoms): 59 s on 8 vCPUs (AMD EPYC).", "HSE06 band edges of the host in our DFT code (4 atoms): 4 s on 16 vCPUs (AMD EPYC).", "HSE06 relaxation, with a search for lower states, in our DFT code, 8 runs (96 atoms): 13 to 54 s each on one H200.", "DD-RSH-CAM single point, with a search for lower states, in our DFT code (96 atoms): 214 s on 8 vCPUs (AMD EPYC).", "DD-RSH-CAM relaxation, with a search for lower states, in our DFT code (96 atoms): 92 s on 8 vCPUs (AMD EPYC).", "DD-RSH-CAM band edges of the host in our DFT code (4 atoms): 5 s on 16 vCPUs (AMD EPYC).", "DD-RSH-CAM relaxation, with a search for lower states, in our DFT code, 8 runs (96 atoms): 22 to 104 s each on one H200.", "HSE06 single point, with a search for lower states, in our DFT code (96 atoms): 15 s on one H200.", "DD-RSH-CAM single point, with a search for lower states, in our DFT code (96 atoms): 45 s on one H200.", "HSE06 single point of a reference in our DFT code, 2 runs (1 to 12 atoms): 15 to 19 s each on 8 vCPUs (AMD EPYC).", "r²SCAN+rVV10 single point, with a search for lower states, in our DFT code, 5 runs (96 atoms): 40 to 97 s each on 8 vCPUs (AMD EPYC).", "r²SCAN+rVV10 single point of a reference in our DFT code, 2 runs (1 to 12 atoms): 7 to 8 s each on 8 vCPUs (AMD EPYC, Intel Xeon).", "G₀W₀ of the host in our DFT code (4 atoms): 4 s on 32 vCPUs (AMD EPYC).", "G₀W₀ of a doped supercell in our DFT code (96 atoms): 36 s on 16 vCPUs (AMD EPYC)."]}